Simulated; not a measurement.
{"formula": "ScIn4Cl7", "space_group": "C2/m", "property": "orbital make-up of the electronic states", "method": {"name": "r²SCAN+rVV10, with Löwdin's projections of the states", "program": "our DFT code", "known_error": "In our tests on 61 crystals, our DFT code and VASP agreed within 0.05 eV on a centre and 1 point on a share nine times in ten, but another choice of orbitals often changes a share by 10 to 60% of itself, and typically moves a centre by 0.1 eV, or by 0.3 for an early metal's d and 0.7 for a metal's p."}, "notes": ["Our DFT code projects the states on free atoms' orbitals, made orthogonal by Löwdin's method, and our own script averages over energy, so counts and shares are approximate.", "A shell's centre is the mean energy of the middle 80% of its filled states, over all its element's atoms, and its marks are the means around their 10% and 90% points. Its count includes its share of the bonds, so a formally empty shell has one too.", "Energies are from the valence-band top, and states are counted down to −17 eV. A shell may have gaps between its marks, so its centre is a mean and needn't be a level. Weight in a distant band can pull a mark far out, and the centre too.", "The shares of the highest filled and the lowest empty state are means over any states that are degenerate with them. Those within 0.3 eV can differ, since a flatter band nearby can outweigh that state.", "The rest of the states lies in shells that aren't named, such as most elements' outer s, or in no orbital, as between the atoms. Most metals' empty p shells aren't projected on, so their neighbours' counts and shares take in part of that weight.", "The d shell of Sc is wide enough to take in part of the neighbours' states, so its weight in the filled states can be too high.", "These states are calculated without spin–orbit coupling, which would split In 5p.", "The remaining notes are on the crystal's structure and ground state.", "The gap of a halide in r²SCAN+rVV10 is typically 25 to 35% too narrow, by our tests."], "structure": {"cell": {"a": 19.827, "b": 5.031, "c": 7.133, "beta": 105.82}, "sites": [["Sc", "2a", 0, 0, 0], ["In", "4i", 0.3075, 0, 0.7732], ["In", "4i", 0.4195, 0, 0.3696], ["Cl", "2b", 0, 0.5, 0], ["Cl", "4i", 0.0761, 0, 0.3369], ["Cl", "4i", 0.1083, 0, 0.8878], ["Cl", "4i", 0.2769, 0, 0.3449]], "relaxed_in": "r²SCAN+rVV10", "starting_structure": "a calculated one from the Alexandria database"}, "values": {"filled_shells": {"Sc 3d": {"electrons_per_atom": 1.5, "centre_eV": null, "lower_mark_eV": null, "upper_mark_eV": -2.7}, "In 5s": {"electrons_per_atom": 1.8, "centre_eV": -2.65, "lower_mark_eV": -5.4, "upper_mark_eV": -0.2}, "In 5p": {"electrons_per_atom": 0.8, "centre_eV": null, "lower_mark_eV": null, "upper_mark_eV": -1.5}, "Cl 3p": {"electrons_per_atom": 5.4, "centre_eV": -3.49, "lower_mark_eV": -5.0, "upper_mark_eV": -2.1}}, "shares_within_0.3_eV_of_the_valence_band_top_percent": {"In 5s": 61, "Cl 3p": 32, "In 5p": 2, "Sc 3d": 2, "the rest": 2}, "shares_within_0.3_eV_of_the_conduction_band_bottom_percent": {"Sc 3d": 85, "Cl 3p": 6, "In 5p": 6, "the rest": 3}, "shares_of_the_highest_filled_state_percent": {"In 5s": 60, "Cl 3p": 34, "Sc 3d": 3, "In 5p": 2, "the rest": 2}, "shares_of_the_lowest_empty_state_percent": {"Sc 3d": 88, "Cl 3p": 5, "In 5p": 5, "the rest": 2}}, "ground_state": {"method": "r²SCAN+rVV10", "program": "our DFT code", "energy_above_hull_meV_per_atom": 32, "magnetic_order": "none"}, "notes_on_the_results": {"notes": ["Part of Sc 3d lies far down, among the s bands, which pull its lower mark down to −12.7 eV, and can pull its centre too, which comes out at −4.72 eV, so neither is given as a value.", "Part of In 5p lies far down, among the s bands, which pull its lower mark down to −15.6 eV, and can pull its centre too, which comes out at −5.33 eV, so neither is given as a value."]}, "run_times": {"this_property": ["Our DFT code, r²SCAN+rVV10 single point with density of states (12 atoms, 100 k-points, 1,152-point k-mesh for the density of states): 94 s on 16 vCPUs (Intel Xeon)."]}}